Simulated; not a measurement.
{"material": "AlN with Si on 6.25% of the cation sites and compensating vacancies on 2.08% of the cation sites, as a (0001) film at -2% biaxial strain", "series": ["AlN with 3 X on cation sites and 1 cation vacancy, in a cell of 48 formula units, as a film at -2% strain: the element X changes", "AlN with 3 Si on cation sites and 1 cation vacancy, in a cell of 48 formula units, as a film: the strain changes"], "method": "Plane-wave PAW DFT in our DFT code, with static nuclei, in a neutral periodic cell of 48 formula units, Al44Si3N48. Structures were searched with the learned potential PET-MAD, which also proposed the steps, and relaxed on r²SCAN+rVV10's forces at the k-point (¼, ¼, ¼). Values in r²SCAN, PBEsol and LDA are each relaxed again in that functional, on its own lattice, and HSE06's are single points on the r²SCAN+rVV10 structures. Energies, gaps and charges are taken on four k-points that include Γ, after a search for lower electronic states, which also tries spin in the main method, and in the others if the gap is narrow. A gap is between the last filled and the first empty level there, a defect's included. The smooth cutoff is centred at 570 eV, or 510 eV in HSE06. The film is a bulk cell with no surfaces, whose plane is held at this strain from the same composition's stress-free wurtzite phase (positive is tensile). Its height is free. The cations are in one fixed quasi-random arrangement. Coordinations are Hoppe's effective ones, with their weighted bond lengths. The dopants' and vacancies' sites aren't searched again in the reversed state, so it can differ in energy. Uniform reversal is a climbing elastic band on which the columns of atoms along c are held in step. The atoms are otherwise free. A barrier is its top over the starting state. That top wasn't tested for a second unstable direction, so a lower way may lie beside it. The polarisation is half the charge that a reversal moves along c, by Berry phases. Those phases, and the images' and the reversed state's energies, are at (¼, ¼, ¼). The steepest slope is the field along c at which the band's own path would run downhill throughout. Nothing is relaxed in a field, so it only estimates the intrinsic coercive field. Real films switch by nuclei and moving walls, at lower fields. The free path holds no atoms, and its barrier depends on the cell's size. It was searched with PET-MAD, on which its way between the saddles rests. The other methods have only the saddle that is highest in the main one.", "known_errors": ["The checks against measurements give mean differences, for r²SCAN+rVV10 unless another method is named. Our marks were set beforehand. A value's is in brackets, and changes between compositions or stresses have to be within 50% of their size, with 80% going the right way.", "The polarisation, against the remanent one of AlScN, AlBN, AlYN, AlGdN, GaScN and ZnMgO films: 7% off on 15 values (mark 10%); the changes are 37% off; 6 of 6 go the right way. This met our marks.", "The steepest slope of a uniform reversal's energy against its polarisation, in stress-free cells, against alloy films' coercive fields: 4.0 times as large on 9 values (mark 50%). This missed our marks. In clamped AlScN it's 6 times. Films switch by nuclei and moving walls.", "That slope's relative changes, against those of coercive fields: the changes are 39% off; 12 of 14 go the right way. This met our marks.", "Barriers have no measured values. Other dopants weren't checked, nor the effects of vacancies.", "VASP's r²SCAN+rVV10 differs by 1% on 6 barriers (of 228 meV per formula unit on average).", "In undoped crystals, on 24 barriers (of 409 meV per formula unit on average), the differences from the RPA are 3% for r²SCAN+rVV10, 4% for r²SCAN, 8% for PBEsol, 4% for LDA and 2% for HSE06.", "The free path is searched twice, the second time harder, and the lower sound one is kept. ", "Our DFT code warns that the Berry phases' mesh is coarse, but 2×2×4 k-points changed 7 polarisations by 0.2% at most.", "Another quasi-random arrangement of the dopants changed 12 uniform barriers by 4% on average, and 19 meV per formula unit at most."], "starting_state": {"r²SCAN+rVV10": {"a_A": 3.033, "c_A": 5.018, "c_over_a": 1.655, "mean_u": 0.3762, "least_and_most_buckling_of_a_column_A": [0.44, 0.73], "volume_per_cation_site_A3": 19.99, "by_element": {"Al": {"coordination": 4.0, "bond_A": 1.867, "bader_charge_e": 2.5}, "Si": {"coordination": 3.9, "bond_A": 1.749, "bader_charge_e": 3.17}, "N": {"coordination": 3.9, "bond_A": 1.857, "bader_charge_e": -2.49}}, "mean_stress_in_the_plane_GPa": -10.3}, "gap_eV": {"r²SCAN+rVV10": 3.36, "HSE06": 4.13}}, "uniform_reversal": {"by the layered hexagonal structure": {"motion": "Each buckled layer flattens, and buckles the other way.", "barrier_meV_per_formula_unit": {"r²SCAN+rVV10": 557.7, "r²SCAN": 558.8, "PBEsol": 518.9, "LDA": 532.8, "HSE06": 553.1}, "polarisation_uC_per_cm2": {"r²SCAN+rVV10": 146.4, "r²SCAN": 146.0, "PBEsol": 145.5, "LDA": 148.0}, "steepest_slope_as_a_field_there_and_back_MV_per_cm": {"r²SCAN+rVV10": [44.1, 44.2], "r²SCAN": [44.1, 44.2], "PBEsol": [40.9, 41.2], "LDA": [42.9, 43.2]}, "reversed_state's_energy_meV_per_formula_unit": {"r²SCAN+rVV10": -0.2, "r²SCAN": -0.3, "PBEsol": -0.2, "LDA": -0.2}, "r²SCAN+rVV10": {"anions'_mean_travel_against_the_cations_A": 1.246, "effective_charge_of_an_anion_over_that_travel_e": -2.93, "images": {"charge_switched_uC_per_cm2": [0.0, 6.6, 17.8, 36.8, 66.2, 104.1, 146.4, 187.6, 224.5, 253.6, 273.7, 285.8, 292.7], "energy_meV_per_formula_unit": [0.0, 22.4, 82.4, 185.5, 339.8, 493.2, 558.0, 496.5, 350.0, 198.8, 89.0, 23.7, -0.2], "largest_force_left_eV_per_A": 0.04}}, "top": {"r²SCAN+rVV10": {"a_A": 3.033, "c_A": 4.574, "c_over_a": 1.508, "mean_u": 0.5001, "least_and_most_buckling_of_a_column_A": [0.0, 0.0], "volume_per_cation_site_A3": 18.22, "by_element": {"Al": {"coordination": 3.3, "bond_A": 1.778, "bader_charge_e": 2.52}, "Si": {"coordination": 3.5, "bond_A": 1.685, "bader_charge_e": 3.21}, "N": {"coordination": 3.2, "bond_A": 1.772, "bader_charge_e": -2.52}}, "mean_stress_in_the_plane_GPa": -45.5}, "gap_eV": {"r²SCAN+rVV10": 3.98, "HSE06": 4.71}}}}, "lowest_free_path_found": {"search": "PET-MAD relaxed 10 paths, towards 1 reversed state. The one that was kept, by its r²SCAN+rVV10 top, began as the route by the layered hexagonal structure, taken by single columns. It has 26 high summits in PET-MAD, of which r²SCAN+rVV10 refined 1.", "barrier_meV_per_formula_unit": {"r²SCAN+rVV10": 79.3, "r²SCAN": 75.0, "PBEsol": 78.3, "LDA": 81.8, "HSE06": 75.6}, "r²SCAN+rVV10": {"barrier_eV_per_cell": 3.81, "barrier_over_the_lowest_uniform_one": 0.14, "columns_at_the_top": {"under a fifth of the way": 5, "on their way": 1, "over four fifths of the way": 18}}, "top": {"r²SCAN+rVV10": {"a_A": 3.033, "c_A": 5.112, "c_over_a": 1.686, "mean_u": 0.5664, "least_and_most_buckling_of_a_column_A": [-0.77, 0.79], "volume_per_cation_site_A3": 20.36, "by_element": {"Al": {"coordination": 3.9, "bond_A": 1.859, "bader_charge_e": 2.5}, "Si": {"coordination": 3.9, "bond_A": 1.738, "bader_charge_e": 3.19}, "N": {"coordination": 3.8, "bond_A": 1.848, "bader_charge_e": -2.5}}, "mean_stress_in_the_plane_GPa": -11.6}, "gap_eV": {"r²SCAN+rVV10": 3.47, "HSE06": 4.25}}}, "changes": {"from": "AlN with Si on 6.25% of the cation sites and compensating vacancies on 2.08% of the cation sites, as a (0001) film at 0% biaxial strain", "the barrier to uniform reversal by the layered hexagonal structure, in meV per formula unit": {"r²SCAN+rVV10": 150.5, "r²SCAN": 146.2, "PBEsol": 148.6, "LDA": 155.9, "HSE06": 148.8, "methods_agree_on_the_sign": "yes"}, "the barrier on the lowest free path found, in meV per formula unit": {"r²SCAN+rVV10": 7.8, "r²SCAN": 7.0, "PBEsol": 8.2, "LDA": 8.7, "HSE06": 7.2, "methods_agree_on_the_sign": "yes"}, "the polarisation that reverses by the layered hexagonal structure, in μC/cm²": {"r²SCAN+rVV10": 9.7, "r²SCAN": 9.6, "PBEsol": 10.0, "LDA": 10.3, "methods_agree_on_the_sign": "yes"}}, "r²SCAN+rVV10_structure_at_the_top_by_the_layered_hexagonal_structure": {"cell_A": [[9.099, 0.0, 0.0], [0.0, 10.506, 0.0], [0.0, 0.0, 9.148]], "fractional_positions": {"Al": "0.9958 0.0013 0.9671; 0.1639 0.2538 0.9684; 0.9968 0.1680 0.2215; 0.1655 0.4163 0.2225; 0.0023 0.9996 0.4695; 0.1681 0.2478 0.4706; 0.9984 0.1678 0.7160; 0.1687 0.4179 0.7168; 0.9944 0.4984 0.9703; 0.1668 0.7470 0.9704; 0.9967 0.6666 0.2177; 0.1667 0.9183 0.1991; 0.9997 0.5008 0.4680; 0.1680 0.7540 0.4663; 0.0008 0.6655 0.7184; 0.1681 0.9173 0.7377; 0.3356 0.0012 0.9683; 0.5055 0.2580 0.9813; 0.3356 0.1679 0.2018; 0.5125 0.4238 0.2645; 0.4981 0.2461 0.4582; 0.3377 0.1715 0.7378; 0.3385 0.4978 0.9832; 0.5055 0.7420 0.9552; 0.3367 0.6673 0.2217; 0.5026 0.9110 0.1995; 0.3309 0.5010 0.4574; 0.4961 0.7542 0.4794; 0.3343 0.6620 0.7158; 0.5008 0.9151 0.7352; 0.6697 0.9999 0.9680; 0.8313 0.2554 0.9668; 0.6686 0.1668 0.2249; 0.8254 0.4235 0.2563; 0.6642 0.9981 0.4680; 0.8328 0.2523 0.4702; 0.6652 0.1699 0.7127; 0.8249 0.4210 0.6818; 0.6651 0.5004 0.9686; 0.8279 0.7451 0.9559; 0.8316 0.9116 0.2211; 0.8352 0.7489 0.4786; 0.6644 0.6527 0.6726; 0.8316 0.9146 0.7144", "Si": "0.3331 0.0008 0.4688; 0.5053 0.4190 0.6744; 0.6662 0.6609 0.2626", "N": "0.9983 0.9983 0.2190; 0.1675 0.2481 0.2173; 0.0006 0.1657 0.4689; 0.1668 0.4143 0.4698; 0.0002 0.9986 0.7177; 0.1681 0.2494 0.7217; 0.9978 0.1676 0.9687; 0.1672 0.4211 0.9695; 0.9985 0.4999 0.2248; 0.1670 0.7513 0.2152; 0.0040 0.6696 0.4670; 0.1768 0.9225 0.4686; 0.9986 0.4990 0.7136; 0.1689 0.7502 0.7216; 0.9982 0.6672 0.9691; 0.1660 0.9174 0.9681; 0.3367 0.9989 0.2086; 0.5008 0.2540 0.2310; 0.3321 0.1563 0.4690; 0.4995 0.4153 0.4738; 0.3354 0.0028 0.7285; 0.4999 0.2602 0.7090; 0.3369 0.1703 0.9707; 0.4992 0.4177 0.9657; 0.3367 0.4987 0.2307; 0.5103 0.7449 0.2274; 0.3315 0.6683 0.4677; 0.4892 0.9231 0.4681; 0.3441 0.4940 0.7107; 0.5022 0.7485 0.7067; 0.3349 0.6657 0.9699; 0.5013 0.9118 0.9667; 0.6659 0.9986 0.2174; 0.8318 0.2548 0.2253; 0.6664 0.1642 0.4688; 0.8292 0.4206 0.4695; 0.6651 0.0011 0.7187; 0.8325 0.2525 0.7117; 0.6658 0.1663 0.9688; 0.8315 0.4177 0.9687; 0.6662 0.5113 0.2045; 0.8224 0.7434 0.2277; 0.6636 0.6680 0.4633; 0.8338 0.9170 0.4692; 0.6552 0.4938 0.7328; 0.8288 0.7453 0.7062; 0.6674 0.6659 0.9716; 0.8336 0.9122 0.9665"}}, "run_times": ["one route's r²SCAN+rVV10 relaxations and elastic bands in our DFT code, with starts and steps from PET-MAD (95 atoms): 665 s on 8 vCPUs (AMD EPYC 9755).", "a search for paths with PET-MAD, and its r²SCAN+rVV10 saddles in our DFT code, 2 runs (95 atoms): 2,450 to 5,147 s each on 16 vCPUs (Intel Xeon 6975P-C).", "r²SCAN+rVV10 single points in our DFT code, with a search for lower electronic states and Bader charges (95 atoms): 202 s on 8 vCPUs (AMD EPYC 9755).", "the phases, bands and saddle relaxed again in r²SCAN, in our DFT code, with steps from PET-MAD (95 atoms): 368 s on 8 vCPUs (AMD EPYC 9755).", "r²SCAN single points in our DFT code, with a search for lower electronic states (95 atoms): 47 s on 8 vCPUs (AMD EPYC 9755).", "the phases, bands and saddle relaxed again in PBEsol, in our DFT code, with steps from PET-MAD (95 atoms): 342 s on 8 vCPUs (AMD EPYC 9755).", "PBEsol single points in our DFT code, with a search for lower electronic states (95 atoms): 43 s on 8 vCPUs (AMD EPYC 9755).", "the phases, bands and saddle relaxed again in LDA, in our DFT code, with steps from PET-MAD (95 atoms): 427 s on 8 vCPUs (AMD EPYC 9755).", "LDA single points in our DFT code, with a search for lower electronic states (95 atoms): 38 s on 8 vCPUs (AMD EPYC 9755).", "HSE06 single points in our DFT code, with a search for lower electronic states (95 atoms): 20 s on one H100.", "r²SCAN+rVV10 single points in our DFT code, with a search for lower electronic states and Berry phases (95 atoms): 114 s on 8 vCPUs (AMD EPYC 9755).", "r²SCAN single points in our DFT code, with a search for lower electronic states and Berry phases (95 atoms): 105 s on 8 vCPUs (AMD EPYC 9755).", "PBEsol single points in our DFT code, with a search for lower electronic states and Berry phases (95 atoms): 79 s on 8 vCPUs (AMD EPYC 9755).", "LDA single points in our DFT code, with a search for lower electronic states and Berry phases (95 atoms): 67 s on 8 vCPUs (AMD EPYC 9755)."]}